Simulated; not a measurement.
{"formula": "Hf3In", "space_group": "I4/mmm", "property": "orbital make-up of the electronic states", "method": {"name": "r²SCAN, with Löwdin's projections of the states", "program": "our DFT code", "known_error": "In our tests on 61 crystals, our DFT code and VASP agreed within 0.05 eV on a centre and 1 point on a share nine times in ten, but another choice of orbitals often changes a share by 10 to 60% of itself, and typically moves a centre by 0.1 eV, or by 0.3 for an early metal's d and 0.7 for a metal's p."}, "notes": ["Our DFT code projects the states on free atoms' orbitals, made orthogonal by Löwdin's method, and our own script averages over energy, so counts and shares are approximate.", "A shell's centre is the mean energy of the middle 80% of its filled states, over all its element's atoms, and its marks are the means around their 10% and 90% points. Its count includes its share of the bonds, so a formally empty shell has one too.", "Energies are from the Fermi level, and states are counted down to −17 eV. A shell may have gaps between its marks, so its centre is a mean and needn't be a level. Weight in a distant band can pull a mark far out, and the centre too.", "Densities of states are of both spins, and are converged to about 5%, except beside narrow peaks and in dips. Those at the Fermi level are averaged over about 0.1 eV, so beside a steep edge they take in its tail.", "The rest of the states lies in shells that aren't named, such as most elements' outer s, or in no orbital, as between the atoms. Most metals' empty p shells aren't projected on, so their neighbours' counts and shares take in part of that weight.", "These states are calculated without spin–orbit coupling, which would split Hf 5d and In 5p."], "structure": {"cell": {"a": 4.315, "c": 9.355}, "sites": [["Hf", "2a", 0, 0, 0], ["Hf", "4d", 0, 0.5, 0.25], ["In", "2b", 0, 0, 0.5]], "relaxed_in": "r²SCAN", "starting_structure": "a calculated one from the Alexandria database"}, "values": {"filled_shells": {"Hf 5d": {"electrons_per_atom": 3.0, "centre_eV": -1.53, "lower_mark_eV": -4.2, "upper_mark_eV": -0.3}, "In 5s": {"electrons_per_atom": 1.1, "centre_eV": -6.41, "lower_mark_eV": -7.7, "upper_mark_eV": -3.6}, "In 5p": {"electrons_per_atom": 2.5, "centre_eV": -2.64, "lower_mark_eV": -5.0, "upper_mark_eV": -0.7}}, "states_at_the_fermi_level_per_eV_per_atom": 0.74, "mean_states_per_eV_per_atom_in_ranges_from_the_fermi_level": {"−1.5 to 0 eV": 1.04, "−0.3 to 0 eV": 0.98, "0 to 0.3 eV": 0.52, "0 to 1.5 eV": 0.83}, "shares_at_the_fermi_level_percent": {"Hf 5d": 71, "In 5p": 17, "In 5s": 1, "the rest": 11}, "states_at_the_fermi_level_per_eV_per_atom_of_its_element": {"Hf 5d": 0.7, "In 5s": 0.038, "In 5p": 0.51}}, "ground_state": {"method": "r²SCAN", "program": "our DFT code", "energy_above_hull_meV_per_atom": 0, "magnetic_order": "none"}, "notes_on_the_results": {"notes": ["Within 1.5 eV of the Fermi level the density of states, per eV and atom and averaged over about 0.1 eV, is highest (1.83) at the lower end of that range. Within 1.5 eV of the Fermi level it is lowest (0.26) at the upper end of that range."]}, "run_times": {"this_property": ["Our DFT code, r²SCAN single point with density of states (4 atoms, 9×9×9 k-mesh, 17×17×17 k-mesh for the density of states): 42 s on 4 vCPUs (AMD EPYC)."]}}